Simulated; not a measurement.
{"formula": "Cs2TlBr5", "space_group": "Pnma", "property": "Bader charges", "method": {"name": "r²SCAN+rVV10, with Bader's analysis of the density", "program": "our DFT code", "known_error": "In our tests on over 100 crystals, our DFT code's and VASP's mean charges of an element differed by 0.01 e in the median, and by about 0.3 e at most, in perchlorates, where our DFT code's match a calculation with all the electrons."}, "notes": ["Sites are numbered by element in the order of the structure's list, and are given only where an element's atoms differ by 0.05 e or more.", "A Bader charge is not an oxidation state: in a salt it's usually smaller, and in an alloy it also counts how the atoms share the space.", "Our own script averages the atoms' charges, and gives any maximum of the density on a bond between two like atoms of a non-metal or metalloid to those atoms.", "The values leave out spin–orbit coupling.", "The remaining notes are on the crystal's structure and ground state.", "The gap of a halide in r²SCAN+rVV10 is typically 25 to 35% too narrow, by our tests."], "structure": {"cell": {"a": 13.193, "b": 7.773, "c": 23.323}, "sites": [["Cs", "4c", 0.0346, 0.25, 0.2303], ["Cs", "4c", 0.2273, 0.25, 0.6877], ["Cs", "4c", 0.3799, 0.25, 0.4662], ["Cs", "4c", 0.3833, 0.25, 0.9015], ["Tl", "4c", 0.0565, 0.25, 0.8608], ["Tl", "4c", 0.3966, 0.25, 0.0889], ["Br", "4c", 0.0898, 0.25, 0.3848], ["Br", "4c", 0.1398, 0.25, 0.969], ["Br", "4c", 0.3047, 0.25, 0.1871], ["Br", "4c", 0.472, 0.25, 0.7555], ["Br", "8d", 0.0823, 0.5066, 0.1068], ["Br", "8d", 0.1348, 0.0347, 0.5356], ["Br", "8d", 0.1893, -0.0009, 0.8252]], "relaxed_in": "r²SCAN+rVV10", "starting_structure": "a measured one from the Crystallography Open Database"}, "values": {"mean_charges_e": {"Cs": 0.85, "Tl": 1.1, "Br": -0.56}, "charges_of_unlike_sites_e": {"Tl1": 1.14, "Tl2": 1.06, "Br1": -0.51, "Br2": -0.61, "Br3": -0.49, "Br4": -0.7, "Br5": -0.59, "Br6": -0.47, "Br7": -0.59}, "mean_basin_volumes_Å3": {"Cs": 39.1, "Tl": 21.8, "Br": 39.6}}, "ground_state": {"method": "r²SCAN+rVV10", "program": "our DFT code", "energy_above_hull_meV_per_atom": 5, "magnetic_order": "none"}, "run_times": {"this_property": ["Our DFT code, r²SCAN+rVV10 single point with Bader charges (64 atoms, 24 k-points): 89 s on 16 vCPUs (AMD EPYC)."]}}